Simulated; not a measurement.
{"formula": "FeUCl6", "space_group": "C2/m", "property": "refractive index and optical absorption", "method": {"name": "r²SCAN+U+rVV10 by independent particles, moved to HSE06's gap, without excitons, local fields, phonons or spin–orbit coupling", "program": "dft", "known_error": "We have no test on magnets, and in our tests on 54 other crystals with direct gaps over 1.2 eV, it missed the refractive index measured below the gap by 3% on average."}, "notes": ["Spin–orbit coupling, which is left out, splits a partly filled f shell, and may change the gap and this spectrum markedly.", "The onsets share the error of HSE06's gap. We have no test on such magnets, and in our tests on four magnetic dioxides of actinides HSE06 missed the measured gap by 0.3 eV on average.", "Coordinates of k are in the reciprocal axes of the conventional cell.", "The remaining notes are on the crystal's structure and ground state.", "A partly filled 5f shell has several states in r²SCAN, and a calculation can end in one that is up to 0.1 eV per atom above the lowest, with another gap and another ranking of the magnetic orders. In our tests against measurement, r²SCAN bound uranium's fluorides and chlorides too strongly, by 0.06 to 0.24 eV per atom, and most at its highest valences.", "The ground state's moments on uranium are the spins alone, without the orbital moments that spin–orbit coupling brings. The real moments on uranium, and their order, may be quite different, or they may vanish.", "r²SCAN puts the filled 5f levels of uranium too high and the empty ones too low, so the real gap may be much wider than r²SCAN's, as it was by 1.5 to 2 eV in our tests of three dioxides.", "r²SCAN+U+rVV10 can choose the wrong magnetic order, or give one to a crystal that really has none."], "caution": "The crystal's structure or ground state is in some doubt; see the notes after the results.", "structure": {"cell": {"a": 6.29, "b": 11.017, "c": 6.304, "beta": 108.02}, "sites": [["Fe", "2a", 0, 0, 0], ["U", "2d", 0, 0.5, 0.5], ["Cl", "4i", 0.2412, 0, 0.7614], ["Cl", "8j", 0.2383, 0.1609, 0.2406]], "relaxed_in": "r²SCAN+U+rVV10 (U = 2.5 eV on Fe)", "starting_structure": "a calculated one from the Alexandria database"}, "values": {"refractive_index_at_long_wavelengths": 1.84, "electronic_permittivity": 3.38, "refractive_index_at_589_nm": 1.87, "refractive_index_at_589_nm_by_polarisation": {"along b": 1.82, "at 16° from c": 1.89, "at 34° from a": 1.91}, "birefringence_at_long_wavelengths": 0.081, "birefringence_at_589_nm": 0.095, "abbe_number": 30, "onset_of_direct_absorption_at_1_per_μm_eV": 3.14, "onset_above_band_gap_eV": 0.01, "onset_of_direct_absorption_at_10_per_μm_eV": 4.51, "direct_absorption_at_589_nm_per_μm": 0, "efficiency_of_an_ideal_solar_cell_0.5_μm_thick_by_direct_absorption_percent": 1.2}, "ground_state": {"method": "r²SCAN+U+rVV10", "program": "dft", "energy_above_hull_meV_per_atom": 56, "magnetic_order": "ferrimagnetic", "kind_of_order_is_decided_in_this_method": false}, "notes_on_the_results": {"notes": ["Every transition is moved up by 2.12 eV, which makes the least direct gap 3.14 eV, as in HSE06. That is also its band gap, to within 0.02 eV.", "The transition across r²SCAN+U+rVV10's least direct gap, at the zone-boundary point k = (0, 0, 0.5), is forbidden or nearly so: its Kane energy 2|p|²/m is under 0.01 eV. No transition at that point up to 3.0 eV higher has a mean Kane energy of 1 eV.", "Some polarisation reaches 1 per μm at 3.14 eV, and each has done so by 4.13 eV. But they don't all reach it at once until 4.56 eV.", "Up to 10 eV, the mean ε₂, smoothed by 0.1 eV, has peaks of 1.5 at 4.6 eV, 2.3 at 6.3 eV and 4.1 at 8.8 eV.", "Sunlight (AM1.5G) offers 1.2 mA/cm² above the band gap of 3.13 eV, of which a film 500 nm thick on a mirror, with no reflection at its front, absorbs 0.4. With only the radiative loss of a perfect absorber with that gap, a film's efficiency would be 1.2%. That is as uncertain as the absorption near the edge.", "The shift exceeds the gap that it corrects, so the strength of the absorption near the edge is uncertain. Where that absorption is strong, the index is uncertain too, even at long wavelengths. In a magnet one shift for all transitions is crude, and those within an ion's own shell, which colour many such crystals, are missing. Local fields would lower the index and the absorption most for light polarised perpendicular to its layers. In our tests on four layered semiconductors, that index less the one within the layers was 0.2 to 0.6 too high, so a large birefringence may be half the real one, and a small one many times too small or of the wrong sign. With uranium, spin–orbit coupling could lower the edge by anything from almost nothing to about 1.2 eV, and no value from this spectrum is corrected for that. If p, d or f levels of uranium form a band edge, spin–orbit coupling mixes them, which can brighten a weak or forbidden transition, though not one that parity forbids, and can shrink the spread between polarisations. r²SCAN+U+rVV10 misplaces the f levels of uranium, so the transitions from or to them are unreliable.", "The remaining notes are on the crystal's structure and ground state.", "The magnetic order is undecided, since the lowest states are too close to rank with confidence."]}, "run_times": {"this_property": ["HSE06 single point with band energies, 2 runs (8 atoms, 36 k-points, bands at 3 k-points, spin-polarised): 3.3 to 7.1 min each on 16 vCPUs (Intel Xeon).", "PBEsol+U single point, 2 runs (8 atoms, 18 k-points, spin-polarised): 13 s to 1.7 min each on 4 vCPUs (Intel Xeon).", "PBEsol+U search for the lowest filling of the orbitals (8 atoms, 18 k-points, spin-polarised, light settings): 2.0 min on 4 vCPUs (Intel Xeon).", "r²SCAN+U+rVV10 single point with independent-particle optics, 2 runs (8 atoms, 200 k-points, spin-polarised): 4.3 min (1 k-point for the optics, 30 empty bands) and 9.8 min (55 empty bands, k·p interpolation between the k-points) on 16 vCPUs (Intel Xeon).", "Together these used 6.8 vCPU-hours."]}}